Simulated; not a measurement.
{"film": "amorphous In–Ga oxide (In:Ga = 1:2)", "defect": "one H in an oxygen vacancy", "method": "Plane-wave PAW DFT in VASP 6.6.1, with the potentials In_d, Ga_d_GW, Zn, O and H, at 450 eV, in a periodic amorphous cell of about 72 metal atoms, made self-consistent at the one k-point (¼, ¼, ¼). Each run begins with a rough one in PBEsol, which in a charged cell gives a BRMIX warning, as it starts from neutral atoms. Every run is a single point at a structure that r²SCAN relaxed in our DFT code, in a cell that a learned potential had quenched. A defect's structure is a minimum from a search about one site. It needn't be the lowest there, nor its charge the stable one. The cell has one defect for about 100 O, and a uniform background cancels any charge. Its O are matched to the perfect film's by the least movement, which also names any vacant site, and a distance from the defect is from the nearest of that site and its H. r²SCAN and LAK are meta-GGAs, and HSE06 is a screened hybrid. A hyperfine coupling, as ESR or ENDOR sees it, is between the cell's one unpaired electron and a nucleus, with the atoms at rest, scalar relativity and no spin–orbit coupling. It has an isotropic (Fermi contact) part and a dipolar one, and its principal values include both. The core's polarisation is included for O, and left out for the metals. The nuclear g-factors are 5.586 for ¹H, −0.758 for ¹⁷O, 1.231 for ¹¹⁵In, 1.344 for ⁶⁹Ga and 0.350 for ⁶⁷Zn, from PySCF's table. An atom's spin is that within its own sphere, so the atoms' spins add up to less than one, and H's small sphere holds only about 37% of a neutral H atom's. The spread is the share of the atoms over which the spin lies, by the participation ratio of their spins' sizes. The pattern's standard deviation is that in field of all the ESR lines together, resolved splittings included, from the couplings of all the cell's In, Ga and H, taken as those isotopes, over all directions, at a g of 2 and in a much greater field. It isn't one line's width, and where one nucleus gives most of it, ESR may see separate lines. In, Ga and Zn count as bonded to O within 2.65, 2.35 and 2.5 Å, and to H within 2.45, 2.2 and 2.25, and H to O within 1.3.", "film's_making": "The film is modelled by 8 cubic, periodic and stoichiometric cells of 180 atoms, with no surface and no hydrogen of their own. A learned potential cooled each from a melt, at 10 K/ps from 1,900 to 700 K, at no pressure. r²SCAN relaxed the cells to zero pressure, though a cube keeps a shear stress of about 1 GPa, and aged them: it put a vacancy (neutral, and +2) or a proton at each O, or a hydride beside each metal atom, relaxed, undid that and relaxed again, and kept any form that was over 0.04 eV lower with no O–O or metal–metal bond. A wider search can still find lower ones. A sputtered or ALD film isn't made so, and its structure may differ.", "known_errors": "Such a form is almost never the stable one, and many sites have none. Of about 2,100, 99% lay over the mean of the two neighbouring charges in HSE06, and a neutral H atom by 1.7 to 3.2 eV. In eight small radicals in r²SCAN, each element's largest principal values were on average within 3% of those of PySCF with all electrons. In another, whose spin lies in a p orbital of O, r²SCAN's isotropic part there was 50% too large, and HSE06's 4%. At a Zn with spin in its d shell, the core's term that is left out can exceed the isotropic coupling. In six defects' cells in r²SCAN, four k-points moved the largest isotropic coupling by at most 3%, though in three the gap closed, so a larger cell, which wasn't tried, might not hold the electron so. LAK's and HSE06's values are at r²SCAN's structure, and would differ at their own. No second code has repeated a film.", "lab_check": "Against the largest principal values at ten nuclei, of interstitial Zn in ZnSe, H in CaF₂, muonium in MgO and the radicals ZnH, GaO and InO, HSE06's median miss was 5%, with eight within 30%, which passes our bars of 15% and three quarters. r²SCAN's was 5%, and LAK's 6%. But the only Ga and In among them, in GaO and InO, were 46 and 68% too small in HSE06, 30 and 44% in r²SCAN, and 10 and 12% in LAK. We found no measured coupling of a vacancy, or in a film.", "series": "Hyperfine couplings: single H atoms in oxygen vacancies in amorphous In–Ga oxide (In:Ga = 1:2)", "cell": {"name": "cell 5, site 73", "atoms_with_no_defect": "In24 Ga48 O108", "side_Å": 13.04, "film's_density_g/cm³": 5.82}, "charge": "0", "hydrogen_is": "H on metal", "metals_about_the_vacant_site_in_the_perfect_film": "In2Ga", "electrons": "one more than O²⁻, OH⁻, H⁻ and H₂ need", "spin's_spread": {"r²SCAN": 0.026, "LAK": 0.025, "HSE06": 0.024}, "atom_with_the_most_spin_in_its_sphere": {"r²SCAN": "Ga 40", "LAK": "Ga 40", "HSE06": "Ga 40"}, "nuclei,_which_are_any_H_and_the_atoms_with_the_most_spin_or_contact_density": [{"nucleus": "¹H of atom 179", "neighbours_(and_how_many_O_each_metal_has)": "Ga at 1.70 Å (4 O), In at 1.83 Å (4 O); nearest O at 2.25 and 2.50 Å", "spin_in_s,_p_and_d": {"r²SCAN": "0.006 0.000 0.000", "LAK": "0.006 0.000 0.000", "HSE06": "0.006 0.000 0.000"}, "isotropic_coupling_MHz": {"r²SCAN": 24.7, "LAK": 22.0, "HSE06": 21.4}, "principal_values_MHz": {"r²SCAN": [23.0, 23.3, 27.8], "LAK": [20.2, 20.6, 25.0], "HSE06": [19.6, 19.8, 24.7]}}, {"nucleus": "⁶⁹Ga of atom 40", "neighbours": "O at 1.80, 1.93 and 1.97 Å; nearest metal Ga at 2.90 Å", "from_the_defect_Å": 1.71, "in_the_perfect_film": "O at 1.79, 1.83, 1.90 and 1.92 Å; nearest metal Ga at 2.88 Å", "moved_from_there_Å": 0.26, "spin_in_s,_p_and_d": {"r²SCAN": "0.167 0.126 0.001", "LAK": "0.175 0.126 -0.001", "HSE06": "0.171 0.125 0.004"}, "isotropic_coupling_MHz": {"r²SCAN": 3290, "LAK": 3509, "HSE06": 3329}, "principal_values_MHz": {"r²SCAN": [3214, 3216, 3442], "LAK": [3427, 3428, 3672], "HSE06": [3251, 3253, 3484]}}, {"nucleus": "¹⁷O of atom 98", "neighbours_(and_how_many_O_each_metal_has)": "Ga at 1.80 Å (3 O), In at 2.10 Å (6 O), In at 2.24 Å (7 O)", "from_the_defect_Å": 2.86, "in_the_perfect_film": "Ga at 1.79 Å (4 O), In at 2.10 Å (6 O), In at 2.30 Å (6 O)", "moved_from_there_Å": 0.11, "spin_in_s,_p_and_d": {"r²SCAN": "0.006 0.050 0.000", "LAK": "0.006 0.054 0.000", "HSE06": "0.006 0.049 0.000"}, "isotropic_coupling_MHz": {"r²SCAN": -49.4, "LAK": -50.6, "HSE06": -49.5}, "principal_values_MHz": {"r²SCAN": [-38.6, -38.7, -70.7], "LAK": [-39.8, -40.1, -71.9], "HSE06": [-38.9, -39.2, -70.5]}}, {"nucleus": "¹⁷O of atom 113", "neighbours_(and_how_many_O_each_metal_has)": "Ga at 1.84 Å (4 O), Ga at 1.91 Å (5 O), Ga at 1.93 Å (3 O)", "from_the_defect_Å": 2.57, "in_the_perfect_film": "Ga at 1.83 Å (4 O), Ga at 1.90 Å (5 O), Ga at 1.92 Å (4 O)", "moved_from_there_Å": 0.25, "spin_in_s,_p_and_d": {"r²SCAN": "0.007 0.046 0.000", "LAK": "0.007 0.050 0.000", "HSE06": "0.007 0.045 0.000"}, "isotropic_coupling_MHz": {"r²SCAN": -61.1, "LAK": -63.2, "HSE06": -59.7}, "principal_values_MHz": {"r²SCAN": [-51.2, -51.5, -80.5], "LAK": [-53.4, -53.6, -82.6], "HSE06": [-49.9, -50.1, -79.1]}}, {"nucleus": "¹¹⁵In of atom 1", "neighbours": "O at 2.10, 2.12, 2.15 and 2.34 Å; H at 1.83 Å; nearest metal Ga at 3.02 Å", "from_the_defect_Å": 1.83, "in_the_perfect_film": "O at 2.06, 2.09, 2.13, 2.16 and 2.29 Å; nearest metal Ga at 3.04 Å", "moved_from_there_Å": 0.46, "spin_in_s,_p_and_d": {"r²SCAN": "0.002 0.004 0.004", "LAK": "0.001 0.003 0.004", "HSE06": "0.004 0.005 0.004"}, "isotropic_coupling_MHz": {"r²SCAN": 77, "LAK": 40, "HSE06": 98}, "principal_values_MHz": {"r²SCAN": [68, 70, 94], "LAK": [31, 32, 58], "HSE06": [88, 89, 118]}}, {"nucleus": "¹¹⁵In of atom 8", "neighbours": "O at 2.09, 2.10, 2.15, 2.16, 2.26 and 2.39 Å; nearest metal In at 3.06 Å", "from_the_defect_Å": 4.87, "in_the_perfect_film": "O at 2.10, 2.11, 2.12, 2.16, 2.27 and 2.47 Å; nearest metal In at 3.10 Å", "moved_from_there_Å": 0.02, "spin_in_s,_p_and_d": {"r²SCAN": "0.005 0.002 0.000", "LAK": "0.004 0.002 0.000", "HSE06": "0.004 0.002 0.000"}, "isotropic_coupling_MHz": {"r²SCAN": 142, "LAK": 119, "HSE06": 123}, "principal_values_MHz": {"r²SCAN": [139, 139, 147], "LAK": [116, 116, 124], "HSE06": [121, 121, 129]}}, {"nucleus": "¹¹⁵In of atom 2", "neighbours": "O at 2.07, 2.07, 2.11, 2.12 and 2.42 Å; nearest metal Ga at 3.16 Å", "from_the_defect_Å": 4.35, "in_the_perfect_film": "O at 2.06, 2.09, 2.11, 2.13 and 2.46 Å; nearest metal Ga at 3.14 Å", "moved_from_there_Å": 0.09, "spin_in_s,_p_and_d": {"r²SCAN": "0.003 0.001 0.001", "LAK": "0.002 0.001 0.000", "HSE06": "0.003 0.001 0.000"}, "isotropic_coupling_MHz": {"r²SCAN": 86.5, "LAK": 67.9, "HSE06": 79.7}, "principal_values_MHz": {"r²SCAN": [84.6, 84.9, 89.9], "LAK": [66.0, 66.3, 71.5], "HSE06": [77.8, 78.1, 83.3]}}], "ESR_pattern's_standard_deviation_mT": {"whole": {"r²SCAN": 133.0, "LAK": 141.1, "HSE06": 134.4}, "without_the_nucleus_that_adds_most": {"r²SCAN": 20.0, "LAK": 15.5, "HSE06": 19.0}}, "run_times": ["r²SCAN single point with spin, and hyperfine couplings, in VASP (180 atoms): 2,035 s on 16 vCPUs (Intel Xeon).", "LAK single point with spin, and hyperfine couplings, in VASP (180 atoms): 1,467 s on 16 vCPUs (Intel Xeon).", "HSE06 single point with spin, and hyperfine couplings, in VASP (180 atoms): 3,410 s on 32 vCPUs (Intel Xeon)."]}